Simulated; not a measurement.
{"formula": "Eu3Sb5O12", "space_group": "I-43m", "property": "refractive index and optical absorption", "method": {"name": "r²SCAN by independent particles, moved to HSE06's gap, without excitons, local fields, phonons or spin–orbit coupling", "program": "dft", "known_error": "We have no test on magnets, and in our tests on 54 other crystals with direct gaps over 1.2 eV, it missed the refractive index measured below the gap by 3% on average."}, "notes": ["Spin–orbit coupling, which is left out, splits a partly filled f shell, and may change the gap and this spectrum markedly.", "The onsets share the error of HSE06's gap. We have no test on trivalent europium, whose empty 4f level may set the gap, and in our tests on three chalcogenides of divalent europium, whose gaps start from 4f levels, HSE06 was 1 to 1.5 eV narrower than the measured gap.", "Coordinates of k are in the reciprocal axes of the conventional cell.", "The remaining notes are on the crystal's structure and ground state.", "r²SCAN puts Eu's filled 4f levels too high, which narrows the gap of a compound of divalent Eu or closes it, and its volume can be 5% too small. It also binds trivalent Eu too weakly, by about 0.6 eV for each Eu atom beyond its usual error, in our test against measurement.", "Beside the open 4f shell of trivalent Ce, Eu or Yb, the gap in r²SCAN usually opens at the 4f levels, and was 4 to 8 times too narrow in our tests on five oxides.", "r²SCAN can choose the wrong magnetic order, or give one to a crystal that really has none."], "caution": "Some of these results are doubtful; see the notes after them.", "structure": {"cell": {"a": 10.908}, "sites": [["Eu", "12d", 0.25, 0.5, 0], ["Sb", "8c", 0.245, 0.245, 0.245], ["Sb", "12e", 0.2801, 0, 0], ["O", "24g", 0.0995, 0.0995, 0.392], ["O", "24g", 0.1381, 0.1381, 0.664]], "relaxed_in": "r²SCAN", "starting_structure": "a calculated one from the Materials Project"}, "values": {"refractive_index_at_long_wavelengths": 2.17, "electronic_permittivity": 4.7, "refractive_index_at_589_nm": 2.54, "abbe_number": null, "onset_of_direct_absorption_at_1_per_μm_eV": 2.3, "onset_above_band_gap_eV": 0.02, "onset_of_direct_absorption_at_10_per_μm_eV": 2.32, "direct_absorption_at_589_nm_per_μm": 0, "efficiency_of_an_ideal_solar_cell_0.5_μm_thick_by_direct_absorption_percent": 16.0}, "ground_state": {"method": "r²SCAN", "program": "dft", "energy_above_hull_meV_per_atom": 14, "magnetic_order": "ferromagnetic", "kind_of_order_is_decided_in_this_method": false}, "notes_on_the_results": {"notes": ["Every transition is moved up by 2.11 eV, which makes the least direct gap 2.30 eV, as in HSE06. That is also its band gap, to within 0.02 eV.", "The transition across r²SCAN's least direct gap, at a point near k = (0.23, 0.2, 0.2), is forbidden or nearly so: its Kane energy 2|p|²/m is under 0.01 eV. No transition at that point up to 3.0 eV higher has a mean Kane energy of 1 eV. But absorption is strong just above that gap, so the transition across the least direct gap doesn't describe the edge.", "Up to 9 eV, the mean ε₂, smoothed by 0.1 eV, has peaks of 4.9 at 2.5 eV, 0.90 at 4.3 eV, 3.6 at 6.0 eV and 4.6 at 8.1 eV.", "The index doesn't rise from 656 nm to 486, where it is 2.38 and 2.19, so it has no Abbe number.", "Sunlight (AM1.5G) offers 9.2 mA/cm² above the band gap of 2.28 eV, of which a film 500 nm thick on a mirror, with no reflection at its front, absorbs 8.7. With only the radiative loss of a perfect absorber with that gap, a film's efficiency would be 16.0%. That is as uncertain as the absorption near the edge.", "The shift exceeds the gap that it corrects, so the strength of the absorption near the edge is uncertain. Where that absorption is strong, the index is uncertain too, even at long wavelengths. In a magnet one shift for all transitions is crude, and those within an ion's own shell, which colour many such crystals, are missing. If p, d or f levels of Sb form a band edge, spin–orbit coupling mixes them, which can brighten a weak or forbidden transition, though not one that parity forbids. r²SCAN misplaces the f levels of Eu, so the transitions from or to them are unreliable.", "The remaining notes are on the crystal's structure and ground state.", "Its Eu has a moment of about 6 μB, which marks it as trivalent, or nearly so. The real trivalent ion has no moment in its ground state, since its orbital moment, which is left out here, cancels its spin. r²SCAN also puts its one empty majority-spin 4f level at or just above the Fermi level, which closes any real gap or makes it far too narrow.", "The magnetic order is undecided, since the lowest states are too close to rank with confidence.", "The ground state's band edges weren't searched for again with spin–orbit coupling, so its gap with that may be too wide."]}, "run_times": {"this_property": ["HSE06 single point with band energies (40 atoms, 2×2×2 k-mesh, bands at 3 k-points, spin-polarised): 86 s on 32 vCPUs (AMD EPYC).", "r²SCAN single point with independent-particle optics (40 atoms, 4×4×4 k-mesh, 420 bands, k·p interpolation between the k-points, spin-polarised): 1.9 min on 16 vCPUs (AMD EPYC).", "r²SCAN single point with independent-particle optics (40 atoms, 4×4×4 k-mesh, 1 k-point for the optics, 119 empty bands, spin-polarised): 2.3 min on 16 vCPUs (AMD EPYC).", "Together these used 1.9 vCPU-hours."]}}